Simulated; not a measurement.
{"formula": "Rb3MgBr5", "space_group": "I4/mcm", "property": "spin–orbit splittings at the band edges", "method": {"name": "r²SCAN with spin–orbit coupling", "program": "dft", "known_error": "In our tests on 11 semiconductors with no atom heavier than tellurium, r²SCAN's split-off energies were typically 5% under the measured ones (in Carrier and Wei, arXiv:cond-mat/0403409), while its gaps are usually too narrow, and its spin splittings have had only one test against measurement (Sakano et al., arXiv:1205.3005)."}, "notes": ["The bands, and so the gap, were made self-consistent with spin–orbit coupling, with no atom moved.", "The crystal has an inversion, which with time reversal keeps every level twofold, so no band's spins are split.", "Coordinates of k are in the reciprocal axes of the conventional cell.", "The remaining notes are on the crystal's structure and ground state.", "The gap of a halide in r²SCAN+rVV10 is typically 25 to 35% too narrow, by our tests."], "structure": {"cell": {"a": 9.033, "c": 15.218}, "sites": [["Rb", "4a", 0, 0, 0.25], ["Rb", "8h", 0.1553, 0.6553, 0], ["Mg", "4b", 0, 0.5, 0.25], ["Br", "4c", 0, 0, 0], ["Br", "16l", 0.1526, 0.6526, 0.3498]], "relaxed_in": "r²SCAN+rVV10", "starting_structure": "a calculated one from the Alexandria database"}, "values": {"r²SCAN_gap_without_the_coupling_eV": 4.43, "r²SCAN_gap_with_the_coupling_eV": 4.37, "valence_top_at": "zone-boundary point k = (0, 0, 1)", "conduction_bottom_at": "Γ", "valence_spin_splitting_meV": 0, "valence_spin_splitting_coefficient_α_eV_Å": 0, "conduction_spin_splitting_meV": 0, "conduction_spin_splitting_coefficient_α_eV_Å": 0}, "ground_state": {"method": "r²SCAN+rVV10", "program": "dft", "energy_above_hull_meV_per_atom": 10, "magnetic_order": "none"}, "notes_on_the_results": {"notes": ["Without the coupling, neither edge is a threefold level that lies clear of the other bands, so no split-off energy is given."]}, "run_times": {"this_property": ["r²SCAN single point, 2 runs (18 atoms): 8 s (16 k-points) and 15 s (75 k-points) on 4 vCPUs (AMD EPYC).", "r²SCAN single point with band energies (18 atoms, 16 k-points, bands at 37 k-points): 9 s on 16 vCPUs (AMD EPYC).", "r²SCAN single point with band energies, 2 runs (18 atoms, 16 k-points): 13 s (bands at 12 k-points) and 14 s (bands at 6 k-points) on 4 vCPUs (AMD EPYC).", "r²SCAN+SOC single point with band energies (18 atoms, 16 k-points, with a search for the band edges over many further k-points): 25 s on 16 vCPUs (AMD EPYC).", "Together these used 12 vCPU-minutes."]}}